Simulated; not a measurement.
{"series": "Ge on W's site in different crystals", "what_changes": "the host, in order of its band gap", "about": "These values are gathered from the members' own records, and the series may have further members that aren't given here. A pair of members is compared in the methods that have both. The methods disagree on it if two put it in opposite orders, each by more than any stated margin, and it's otherwise too close to tell if one is within that margin. Signs are counted likewise. A percentage is null where the mean size is within the margin. Agreement between methods doesn't show that they're right.", "quantities": [{"quantity": "the donor level, at which it stops being positive, in eV below the conduction-band bottom", "methods_and_checks": ["Each member is one guest atom in a supercell at one k-point, corrected for the cell's size, and usually by a larger cell in r²SCAN, which in narrow gaps has four. With VASP its structures were searched for in PBEsol and relaxed in r²SCAN, with rVV10 where that is named. The hybrids HSE06 and DD-RSH-CAM, in our DFT code, start mainly from those and from each other's, and r²SCAN's levels are set against HSE06's band edges, so the three aren't independent. Spin–orbit coupling is left out. Where an element has several sites, members may be on different ones. A value that isn't settled is left out, and the members' own records have further doubts. On 104 measured levels r²SCAN was 14% of the gap off on average, which passed our mark. It missed on 3d metals on a site and in Ge. On 105 measured levels HSE06 was 13% of the gap off on average, which passed our mark. It missed on 3d metals on a site, on interstitials and in Ge. On 98 measured levels DD-RSH-CAM was 16% of the gap off on average, which passed our mark. It missed on 3d metals on a site, on interstitials, in Ge, on single acceptors, on interstitial hydrogen and on 3d metals. The tests of the method as it's run here weren't blind: the calculation, and our rules for which values count, were refined after results on those cases had been seen, though nothing was fitted to them. In earlier blind tests against measurement, all three passed our mark on hydrogen and missed it on single donors, and r²SCAN passed it on 3d metals and missed it on single acceptors. A level in the gap is never negative, so the tally of signs says nothing here."], "members": [{"member": "WSe2 (P6_3/mmc)", "note": "It is (+1/−1) in HSE06 and DD-RSH-CAM.", "r²SCAN+rVV10": 1.22, "HSE06": 1.29, "DD-RSH-CAM": 1.25}, {"member": "WS2 (P6_3/mmc)", "note": "None was found in each method."}, {"member": "WO3 (P2_1/c)", "note": "It is (+2/−2) in r²SCAN and HSE06. It is (+2/−1) in DD-RSH-CAM. It was also given starting structures that our other runs suggested, which other members may have lacked.", "r²SCAN": 1.81, "HSE06": 1.73, "DD-RSH-CAM": 1.85}], "agreement": {"margin": 0.05, "all methods": {"on_each_member's_sign": {"agree": 2, "disagree": 0}, "on_each_pair's_order": {"agree": 1, "disagree": 0}}, "DD-RSH-CAM against HSE06": {"on_each_member's_sign": {"agree": 2, "disagree": 0}, "on_each_pair's_order": {"agree": 1, "disagree": 0}, "mean_difference": 0.04, "mean_absolute_difference_as_percent_of_the_mean_size": 5.3, "mean_absolute_difference_in_changes_between_members_as_percent_of_their_mean_size": 36.4}}}, {"quantity": "the acceptor level, at which it turns negative, in eV above the valence-band top", "methods_and_checks": ["Each member is one guest atom in a supercell at one k-point, corrected for the cell's size, and usually by a larger cell in r²SCAN, which in narrow gaps has four. With VASP its structures were searched for in PBEsol and relaxed in r²SCAN, with rVV10 where that is named. The hybrids HSE06 and DD-RSH-CAM, in our DFT code, start mainly from those and from each other's, and r²SCAN's levels are set against HSE06's band edges, so the three aren't independent. Spin–orbit coupling is left out. Where an element has several sites, members may be on different ones. A value that isn't settled is left out, and the members' own records have further doubts. On 104 measured levels r²SCAN was 14% of the gap off on average, which passed our mark. It missed on 3d metals on a site and in Ge. On 105 measured levels HSE06 was 13% of the gap off on average, which passed our mark. It missed on 3d metals on a site, on interstitials and in Ge. On 98 measured levels DD-RSH-CAM was 16% of the gap off on average, which passed our mark. It missed on 3d metals on a site, on interstitials, in Ge, on single acceptors, on interstitial hydrogen and on 3d metals. The tests of the method as it's run here weren't blind: the calculation, and our rules for which values count, were refined after results on those cases had been seen, though nothing was fitted to them. In earlier blind tests against measurement, all three passed our mark on hydrogen and missed it on single donors, and r²SCAN passed it on 3d metals and missed it on single acceptors. A level in the gap is never negative, so the tally of signs says nothing here."], "members": [{"member": "WSe2 (P6_3/mmc)", "note": "It is (+1/−1) in HSE06 and DD-RSH-CAM.", "r²SCAN+rVV10": 0.31, "HSE06": 0.23, "DD-RSH-CAM": 0.25}, {"member": "WS2 (P6_3/mmc)", "r²SCAN+rVV10": 0.31, "HSE06": 0.17, "DD-RSH-CAM": 0.22}, {"member": "WO3 (P2_1/c)", "note": "It is (+2/−2) in r²SCAN and HSE06. It is (+2/−1) in DD-RSH-CAM. It was also given starting structures that our other runs suggested, which other members may have lacked.", "r²SCAN": 1.29, "HSE06": 1.44, "DD-RSH-CAM": 2.01}], "agreement": {"margin": 0.05, "all methods": {"on_each_member's_sign": {"agree": 3, "disagree": 0}, "on_each_pair's_order": {"agree": 2, "disagree": 0, "too_close_to_tell": 1}}, "DD-RSH-CAM against HSE06": {"on_each_member's_sign": {"agree": 3, "disagree": 0}, "on_each_pair's_order": {"agree": 2, "disagree": 0, "too_close_to_tell": 1}, "mean_difference": 0.213, "mean_absolute_difference_as_percent_of_the_mean_size": 34.8, "mean_absolute_difference_in_changes_between_members_as_percent_of_their_mean_size": 43.3}, "r²SCAN+rVV10 against HSE06": {"on_each_member's_sign": {"agree": 2, "disagree": 0}, "on_each_pair's_order": {"agree": 0, "disagree": 0, "too_close_to_tell": 1}, "mean_difference": 0.11, "mean_absolute_difference_as_percent_of_the_mean_size": 55.0, "mean_absolute_difference_in_changes_between_members_as_percent_of_their_mean_size": 100.0}}}, {"quantity": "formation energy from the elements at 0 K, with the Fermi level in mid-gap, in eV", "methods_and_checks": ["The guest comes from its element at 0 K, and any atom that it replaces returns to its own, so no compound limits their chemical potentials. The Fermi level is in the middle of HSE06's gap, and each method has its own lowest charge there. The elements have r²SCAN's structures and magnetic orders in each method, but for weak moments and moves worth under 0.05 eV, and any change that r²SCAN found in a larger supercell is added in each. Unless it's noted otherwise, the r²SCAN and rev-vdW-DF2 values are VASP's, shifted by our DFT code's difference from it on single points in r²SCAN. The HSE06 value comes from the same code and supercells as its levels, with no dispersion forces. The rev-vdW-DF2 value comes from single points in VASP on r²SCAN's structures and spins, at each charge within 0.5 eV of the lowest in r²SCAN. HSE06's and rev-vdW-DF2's formation energies haven't been checked against measurements."], "members": [{"member": "WSe2 (P6_3/mmc)", "note": "HSE06's value rests on elemental W, and a hybrid is poorly suited to a metal with partly filled d bands.", "r²SCAN+rVV10": 4.03, "HSE06": 4.12, "rev-vdW-DF2": 3.75}, {"member": "WS2 (P6_3/mmc)", "note": "HSE06's value rests on elemental W, and a hybrid is poorly suited to a metal with partly filled d bands.", "r²SCAN+rVV10": 4.87, "HSE06": 4.79, "rev-vdW-DF2": 4.6}, {"member": "WO3 (P2_1/c)", "note": "HSE06's value rests on elemental W, and a hybrid is poorly suited to a metal with partly filled d bands. The shift of VASP's values is 0.34 eV upwards. It was also given starting structures that our other runs suggested, which other members may have lacked.", "r²SCAN": 6.02, "HSE06": 5.7, "rev-vdW-DF2": 5.86}], "agreement": {"margin": 0.1, "all methods": {"on_each_member's_sign": {"agree": 3, "disagree": 0}, "on_each_pair's_order": {"agree": 3, "disagree": 0}}, "rev-vdW-DF2 against HSE06": {"on_each_member's_sign": {"agree": 3, "disagree": 0}, "on_each_pair's_order": {"agree": 3, "disagree": 0}, "mean_difference": -0.133, "mean_absolute_difference_as_percent_of_the_mean_size": 4.9, "mean_absolute_difference_in_changes_between_members_as_percent_of_their_mean_size": 33.5}, "r²SCAN+rVV10 against HSE06": {"on_each_member's_sign": {"agree": 2, "disagree": 0}, "on_each_pair's_order": {"agree": 1, "disagree": 0}, "mean_difference": -0.005, "mean_absolute_difference_as_percent_of_the_mean_size": 1.9, "mean_absolute_difference_in_changes_between_members_as_percent_of_their_mean_size": 25.4}}}]}